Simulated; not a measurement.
{"formula": "TlUO3F", "space_group": "P2_1/m", "property": "Bader charges", "method": {"name": "r²SCAN, with Bader's analysis of the density", "program": "our DFT code", "known_error": "In our tests on over 100 crystals, our DFT code's and VASP's mean charges of an element differed by 0.01 e in the median, and by about 0.3 e at most, in perchlorates, where our DFT code's match a calculation with all the electrons."}, "notes": ["Sites are numbered by element in the order of the structure's list, and are given only where an element's atoms differ by 0.05 e or more.", "A Bader charge is not an oxidation state: in a salt it's usually smaller, and in an alloy it also counts how the atoms share the space.", "Our own script averages the atoms' charges, and gives any maximum of the density on a bond between two like atoms of a non-metal or metalloid to those atoms.", "The values leave out spin–orbit coupling.", "The remaining notes are on the crystal's structure and ground state.", "Where empty 5f levels set the gap, that in r²SCAN can be far narrower than a hybrid functional's, and we haven't tested it against measurement.", "With spin–orbit coupling a gap in r²SCAN is usually too narrow, so it needn't be nearer the real one than the gap without."], "caution": "The crystal's structure or ground state is in some doubt; see the notes after the results.", "structure": {"cell": {"a": 7.297, "b": 4.115, "c": 8.337, "beta": 127.24}, "sites": [["Tl", "2e", 0.2446, 0.25, 0.2543], ["U", "2e", 0.2767, 0.25, 0.7744], ["O", "2e", 0.085, 0.25, 0.8505], ["O", "2e", 0.4514, 0.25, 0.6813], ["O", "2e", 0.5697, 0.25, 0.1059], ["F", "2e", 0.9775, 0.25, 0.4115]], "relaxed_in": "r²SCAN", "starting_structure": "a calculated one, made by putting other elements into a structure from the Materials Project or the Crystallography Open Database and relaxing it with the learned potential PET-OMat"}, "values": {"mean_charges_e": {"Tl": 0.86, "U": 3.07, "O": -1.05, "F": -0.77}, "charges_of_unlike_sites_e": {"O1": -1.02, "O2": -1.01, "O3": -1.13}, "mean_basin_volumes_Å3": {"Tl": 28.8, "U": 14.2, "O": 14.7, "F": 12.5}}, "ground_state": {"method": "r²SCAN", "program": "our DFT code", "energy_above_hull_meV_per_atom": 0, "magnetic_order": "none"}, "notes_on_the_results": {"notes": ["The remaining notes are on the crystal's structure and ground state.", "The crystal's relaxation moved far from the starting structure."]}, "run_times": {"this_property": ["Our DFT code, r²SCAN single point with Bader charges (12 atoms, 200 k-points): 67 s on 4 vCPUs (Intel Xeon)."]}}